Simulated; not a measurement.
{"formula": "CsSb2", "space_group": "C2/m", "property": "spin–orbit splittings at the band edges", "method": {"name": "r²SCAN with spin–orbit coupling", "program": "dft", "known_error": "In our tests on 11 semiconductors with no atom heavier than tellurium, r²SCAN's split-off energies were typically 5% under the measured ones (in Carrier and Wei, arXiv:cond-mat/0403409), while its gaps are usually too narrow, and its spin splittings have had only one test against measurement (Sakano et al., arXiv:1205.3005)."}, "notes": ["The bands, and so the gap, were made self-consistent with spin–orbit coupling, with no atom moved.", "The crystal has an inversion, which with time reversal keeps every level twofold, so no band's spins are split.", "Coordinates of k are in the reciprocal axes of the conventional cell.", "The remaining notes are on the crystal's structure and ground state.", "Without spin–orbit coupling, a narrow gap in r²SCAN+rVV10 of a compound of Sb, Te, Hg or Tl can be too wide as well as too narrow."], "values": {"r²SCAN_gap_without_the_coupling_eV": 0.87, "r²SCAN_gap_with_the_coupling_eV": 0.83, "valence_top_at": "zone-boundary point k = (1, 0, 0)", "conduction_bottom_at": "zone-boundary point k = (0, 0, 0.5)", "valence_spin_splitting_meV": 0, "valence_spin_splitting_coefficient_α_eV_Å": 0, "conduction_spin_splitting_meV": 0, "conduction_spin_splitting_coefficient_α_eV_Å": 0}, "structure": {"cell": {"a": 14.588, "b": 4.182, "c": 8.795, "beta": 105.86}, "sites": [["Cs", "4i", 0.1655, 0, 0.2022], ["Sb", "4i", 0.0924, 0, 0.61], ["Sb", "4i", 0.4352, 0, 0.1895]], "relaxed_in": "r²SCAN+rVV10", "starting_structure": "a calculated one from the Alexandria database"}, "ground_state": {"method": "r²SCAN+rVV10", "program": "dft", "energy_above_hull_meV_per_atom": 0, "magnetic_order": "none"}, "notes_on_the_results": {"notes": ["Without the coupling, neither edge is a threefold level that lies clear of the other bands, so no split-off energy is given."]}, "run_times": {"this_property": ["r²SCAN single point, 2 runs (6 atoms): 6 s (36 k-points) and 15 s (144 k-points) on 4 vCPUs (Intel Xeon).", "r²SCAN single point with band energies (6 atoms, 108 k-points, bands at 139 k-points): 16 s on 16 vCPUs (Intel Xeon).", "r²SCAN single point with band energies (6 atoms, 108 k-points, bands at 31 k-points): 19 s on 4 vCPUs (Intel Xeon).", "r²SCAN+SOC single point with band energies (6 atoms, 60 k-points, with a search for the band edges over many further k-points): 15 s on 16 vCPUs (Intel Xeon).", "Together these used 11 vCPU-minutes."]}}